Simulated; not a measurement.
{"material": "Sb on CdS(000-1)", "family": "semiconductors under one contact", "design": {"semiconductor": "CdS", "face": "(000-1)", "contact": "Sb"}, "name": "Sb on CdS(000-1)", "semiconductor": "CdS", "semiconductor_face": "(000-1)", "contact": "Sb", "contact_structure": "arsenic type", "contact_space_group": "R-3m", "spin": "none, so any magnetic order is left out", "terminating_element": null, "segregated_element": null, "method": "Periodic cells of alternating semiconductor and contact, each with two interfaces and its own orientation of the contact, which takes the strain. The learned potential PET-MAD chose each cell's endings and arrangement. Our DFT code then relaxed all but the semiconductor's middle in r²SCAN (PAW, 480 eV). A barrier joins r²SCAN's Fermi level to the bulk's HSE06 band edges through the electrostatic potential in that middle, with spin–orbit coupling in the valence edge. It is the named face's, and the interface energy is the mean of that face's and the opposite one's. The interface energy is against the bulk semiconductor and the strained contact, whose strain energy is the learned potential's, at the chemical potentials given, which are in the middle of any range that is left free, and against the pure element for any added atoms. That with no reservoir has each cell at the potentials that favour it least, of those that the two crystals allow. A relaxation has settled once its forces are under 0.12 eV/Å and the next step promises under 0.03 eV, or once they are under 0.35 eV/Å and two steps have gained under 0.03 eV.", "check_against_measurements": {"summary": "The calculated electron barriers were compared with 84 published values, for cleanly laid metals and a few silicides on 16 semiconductors, and their difference between two semiconductors under one contact was 0.42 eV off (root mean square), or 0.38 eV without two partly finished cases. Diamond, SiC, GaN and ZnO were then set aside, as their barriers had been 0.6 to 1.2 eV off in separate checks of changing the contact, and on the other eleven it was 0.30 eV off, against 0.58 eV for predicting none, with barriers that were 0.16 eV too low on average, and nearly 0.4 eV on ZnS, ZnTe and CdTe. The difference between two contacts on one III–V crystal was worse than predicting none, and so was that between two nitrides or other such compounds on Si or Ge. On Ge, counting a later comparison, six of the seven contacts that were calculated under 0.35 eV measure 0.49 to 0.60. The ordered alloys, InAs, GaSb, AlSb, AlP, BP, BAs, BeTe, CdSe, the polar faces of CdS, compound contacts on any of these but Si and Ge, hole barriers, interface energies and the effect of changing the face are unchecked.", "properties": {"electron barrier": {"bar": "missed, with an error in a change of 0.42 eV, against a bar of 0.40 and 1.50 for predicting no change, once two partly finished cases are counted", "least_change_taken_as_resolved": "0.45 eV"}}, "failed": {"a barrier's change between two contacts on one III–V crystal": "an error in a change of 0.22 eV, against a bar of 0.40 and 0.17 for predicting no change", "a barrier's change between two nitrides or other such compounds on Si or Ge": "an error in a change of 0.36 eV, against a bar of 0.40 and 0.26 for predicting no change"}}, "notes": ["with one cell, the barrier is that of the arrangement found, and another search could give a different one", "on this polar face the barrier is rough, as the potential's slope in the semiconductor's middle is followed in a straight line to the face", "every interface is clean and at 0 K; the search lets the outer 3 to 4 Å of each crystal mix, which for a reactive metal can take up most or all of the contact, as that may be only 11 Å thick", "the search is short and can miss the lowest arrangement, and the barriers have no image lowering or band bending", "the k-mesh is shifted to leave out the zone's centre, so states at a band's very edge aren't sampled; a negative barrier means that the Fermi level lies in the band, and its size is rough", "VASP supplied the band edges' small steps from the k-mesh to the true extrema, and the spin–orbit shift", "the search could add or remove outer atoms, so the element that meets the contact needn't be the one that usually ends this face"], "electron_barrier_eV": 1.34, "hole_barrier_eV": 0.82, "hse06_band_gap_eV": 2.16, "interface_energy_J_per_m2": 0.47, "interface_energy_with_no_reservoir_J_per_m2": 0.47, "values_are": "means over the cells", "cells_without_a_result": 0, "barrier_standard_error_eV": 0.14, "barrier_standard_error_is": "from the 0.14 eV by which such a contact's cells usually scatter", "chemical_potentials_against_the_elements_eV": {"Cd": -0.81, "S": -0.81, "Sb": 0.0}, "cells": [{"contact_face": "(0001)", "contact_strains_percent": [-3.9, -3.9], "area_angstrom2": 45.2, "formula": "Cd24S24Sb24", "electron_barrier_eV": 1.34, "hole_barrier_eV": 0.82, "interface_energy_J_per_m2": 0.47, "rough_electron_barrier_at_the_opposite_face_eV": -0.51, "k_mesh": [4, 4, 1], "largest_force_eV_per_angstrom": 0.052, "relaxation_settled": true, "thickest_mixed_layer_angstrom": 0.0, "contact_atoms": 24, "contact_atoms_over_3.6_angstrom_from_the_semiconductors": 18, "structure_from_the_learned_potential": {"lattice_angstrom": [[6.256, 3.612, 0.0], [-6.256, 3.612, 0.0], [-0.063, 2.346, 43.704]], "species": ["Sb", "Sb", "Sb", "Sb", "Sb", "Sb", "Cd", "Cd", "Cd", "S", "S", "S", "Cd", "Cd", "Cd", "S", "S", "S", "Cd", "Cd", "Cd", "S", "S", "S", "Cd", "Cd", "Cd", "S", "S", "S", "Cd", "Cd", "Cd", "S", "S", "S", "Cd", "Cd", "Cd", "S", "S", "S", "Cd", "Cd", "Cd", "S", "S", "S", "Cd", "Cd", "Cd", "S", "S", "S", "Sb", "Sb", "Sb", "Sb", "Sb", "Sb", "Sb", "Sb", "Sb", "Sb", "Sb", "Sb", "Sb", "Sb", "Sb", "Sb", "Sb", "Sb"], "cartesian_positions_angstrom": [[0.032, 7.233, -16.728], [-2.054, 3.622, -16.728], [2.117, 3.622, -16.727], [4.2, 4.825, -15.14], [0.03, 4.824, -15.14], [-4.141, 4.824, -15.139], [4.189, 4.825, -12.223], [0.019, 4.825, -12.222], [-4.152, 4.825, -12.222], [0.02, 7.234, -11.445], [2.105, 3.622, -11.445], [-2.065, 3.622, -11.445], [2.092, 3.617, -8.835], [0.006, 7.228, -8.835], [-2.079, 3.617, -8.835], [-4.164, 4.821, -8.083], [0.006, 4.821, -8.083], [4.177, 4.821, -8.083], [-4.17, 4.816, -5.5], [-2.085, 1.204, -5.5], [0.0, 4.816, -5.5], [-2.085, 3.612, -4.666], [0.0, 0.0, -4.666], [2.085, 3.612, -4.666], [-2.085, 3.612, -2.112], [0.0, 0.0, -2.112], [2.085, 3.612, -2.112], [-4.17, 4.816, -1.277], [-2.085, 1.204, -1.277], [0.0, 4.816, -1.277], [-4.17, 4.816, 1.277], [-2.085, 1.204, 1.277], [0.0, 4.816, 1.277], [-2.085, 3.612, 2.112], [0.0, 0.0, 2.112], [2.085, 3.612, 2.112], [-2.085, 3.612, 4.666], [0.0, 0.0, 4.666], [2.085, 3.612, 4.666], [-4.17, 4.816, 5.5], [-2.085, 1.204, 5.5], [0.0, 4.816, 5.5], [0.0, 4.812, 8.065], [-4.17, 4.812, 8.065], [4.17, 4.812, 8.066], [2.085, 3.609, 8.871], [-2.085, 3.609, 8.872], [0.0, 7.22, 8.872], [2.078, 3.6, 11.428], [-2.093, 3.6, 11.429], [-0.008, 7.212, 11.429], [-4.177, 4.804, 12.331], [-0.007, 4.805, 12.33], [4.163, 4.804, 12.332], [-0.038, 2.356, 14.616], [-2.122, 5.965, 14.615], [2.046, 5.967, 14.615], [-2.121, 3.562, 16.197], [2.053, 3.562, 16.196], [-0.035, 7.175, 16.196], [-4.202, 4.766, 18.727], [4.139, 4.765, 18.728], [-0.031, 4.765, 18.727], [2.055, 5.969, 20.32], [-2.116, 5.968, 20.32], [-0.031, 2.357, 20.32], [2.056, 3.562, 22.908], [-2.115, 3.562, 22.908], [-0.03, 7.174, 22.908], [-4.201, 4.766, 24.51], [4.14, 4.766, 24.51], [-0.031, 4.766, 24.51]]}, "structure_relaxed_in_r2scan": {"lattice_angstrom": [[6.256, 3.612, 0.0], [-6.256, 3.612, 0.0], [-0.063, 2.435, 43.743]], "species": ["Sb", "Sb", "Sb", "Sb", "Sb", "Sb", "Cd", "Cd", "Cd", "S", "S", "S", "Cd", "Cd", "Cd", "S", "S", "S", "Cd", "Cd", "Cd", "S", "S", "S", "Cd", "Cd", "Cd", "S", "S", "S", "Cd", "Cd", "Cd", "S", "S", "S", "Cd", "Cd", "Cd", "S", "S", "S", "Cd", "Cd", "Cd", "S", "S", "S", "Cd", "Cd", "Cd", "S", "S", "S", "Sb", "Sb", "Sb", "Sb", "Sb", "Sb", "Sb", "Sb", "Sb", "Sb", "Sb", "Sb", "Sb", "Sb", "Sb", "Sb", "Sb", "Sb"], "cartesian_positions_angstrom": [[0.03, 7.226, -16.714], [-2.055, 3.614, -16.714], [2.116, 3.614, -16.714], [4.2, 4.829, -15.148], [0.029, 4.829, -15.148], [-4.141, 4.829, -15.148], [4.186, 4.84, -12.258], [0.016, 4.84, -12.258], [-4.155, 4.84, -12.258], [0.016, 7.244, -11.433], [2.101, 3.633, -11.433], [-2.069, 3.633, -11.433], [2.092, 3.622, -8.863], [0.007, 7.234, -8.863], [-2.078, 3.622, -8.863], [-4.163, 4.827, -8.063], [0.007, 4.827, -8.063], [4.178, 4.827, -8.063], [-4.17, 4.816, -5.5], [-2.085, 1.204, -5.5], [0.0, 4.816, -5.5], [-2.085, 3.612, -4.666], [0.0, 0.0, -4.666], [2.085, 3.612, -4.666], [-2.085, 3.612, -2.112], [0.0, 0.0, -2.112], [2.085, 3.612, -2.112], [-4.17, 4.816, -1.277], [-2.085, 1.204, -1.277], [0.0, 4.816, -1.277], [-4.17, 4.816, 1.277], [-2.085, 1.204, 1.277], [0.0, 4.816, 1.277], [-2.085, 3.612, 2.112], [0.0, 0.0, 2.112], [2.085, 3.612, 2.112], [-2.085, 3.612, 4.666], [0.0, 0.0, 4.666], [2.085, 3.612, 4.666], [-4.17, 4.816, 5.5], [-2.085, 1.204, 5.5], [0.0, 4.816, 5.5], [-0.004, 4.797, 8.074], [-4.175, 4.797, 8.074], [4.166, 4.797, 8.074], [2.08, 3.591, 8.858], [-2.09, 3.591, 8.858], [-0.005, 7.203, 8.858], [2.069, 3.556, 11.426], [-2.101, 3.556, 11.426], [-0.016, 7.168, 11.426], [-4.187, 4.753, 12.29], [-0.017, 4.753, 12.29], [4.154, 4.753, 12.29], [-0.022, 2.361, 14.635], [-2.108, 5.974, 14.635], [2.064, 5.973, 14.635], [-2.108, 3.549, 16.21], [2.061, 3.548, 16.21], [-0.023, 7.159, 16.21], [-4.198, 4.809, 18.76], [4.143, 4.809, 18.76], [-0.028, 4.809, 18.761], [2.058, 6.002, 20.349], [-2.113, 6.002, 20.349], [-0.028, 2.39, 20.349], [2.055, 3.58, 22.916], [-2.115, 3.58, 22.916], [-0.03, 7.192, 22.916], [-4.201, 4.797, 24.512], [4.139, 4.797, 24.512], [-0.031, 4.797, 24.512]]}}], "notes_on_the_results": {"notes": ["the calculated gap is 0.2 to 0.4 eV narrower than the measured one"]}, "run_times": ["structure search with the learned potential PET-MAD (72 atoms): 441 s on 16 vCPUs (AMD EPYC).", "r²SCAN relaxation in our DFT code (72 atoms): 64 s on 16 vCPUs (Intel Xeon).", "r²SCAN single point in our DFT code (72 atoms): 257 s on 16 vCPUs (Intel Xeon)."]}